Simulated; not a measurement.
{"formula": "CsAg2ClF2", "space_group": "P2_1/m", "property": "orbital make-up of the electronic states", "method": {"name": "r²SCAN+rVV10, with Löwdin's projections of the states", "program": "our DFT code", "known_error": "In our tests on 61 crystals, our DFT code and VASP agreed within 0.05 eV on a centre and 1 point on a share nine times in ten, but another choice of orbitals often changes a share by 10 to 60% of itself, and typically moves a centre by 0.1 eV, or by 0.3 for an early metal's d and 0.7 for a metal's p."}, "notes": ["Our DFT code projects the states on free atoms' orbitals, made orthogonal by Löwdin's method, and our own script averages over energy, so counts and shares are approximate.", "A shell's centre is the mean energy of the middle 80% of its filled states, over all its element's atoms, and its marks are the means around their 10% and 90% points. Its count includes its share of the bonds, so a formally empty shell has one too.", "What a shell has below the lowest energy that is counted, as in the 2s bands of N, O and F, is left out, so its count can be short.", "Energies are from the valence-band top, and states are counted down to −12 eV, or −17 for Cs 5p. A shell may have gaps between its marks, so its centre is a mean and needn't be a level. Weight in a distant band can pull a mark far out, and the centre too.", "The shares of the highest filled and the lowest empty state are means over any states that are degenerate with them. Those within 0.3 eV can differ, since a flatter band nearby can outweigh that state.", "The empty d shell of Cs isn't projected on, so the other atoms' shares take in part of that weight.", "These states are calculated without spin–orbit coupling, which would split Cs 5p.", "The remaining notes are on the crystal's structure and ground state.", "r²SCAN+rVV10 puts Cu's and Ag's filled d levels too high, so such a compound's gap is typically 1 to 2 eV too narrow, and can close."], "caution": "Some of these results are doubtful; see the notes after them.", "values": {"filled_shells": {"Cs 5p": {"electrons_per_atom": 5.9, "centre_eV": -6.08, "lower_mark_eV": -6.3, "upper_mark_eV": -5.1}, "Ag 4d": {"electrons_per_atom": 9.9, "centre_eV": -1.82, "lower_mark_eV": -3.6, "upper_mark_eV": -0.2}, "Cl 3p": {"electrons_per_atom": 5.5, "centre_eV": -2.47, "lower_mark_eV": -4.0, "upper_mark_eV": -0.2}, "F 2p": {"electrons_per_atom": 5.8, "centre_eV": -2.11, "lower_mark_eV": -3.6, "upper_mark_eV": -0.3}}, "shares_within_0.3_eV_of_the_valence_band_top_percent": {"Ag 4d": 57, "F 2p": 26, "Cl 3p": 16, "the rest": 1}, "shares_within_0.3_eV_of_the_conduction_band_bottom_percent": {"Cl 3p": 16, "F 2p": 6, "Ag 4d": 3, "the rest": 75}, "shares_of_the_highest_filled_state_percent": {"Ag 4d": 54, "F 2p": 32, "Cl 3p": 12, "the rest": 1}, "shares_of_the_lowest_empty_state_percent": {"Cl 3p": 15, "F 2p": 4, "Ag 4d": 3, "the rest": 78}}, "structure": {"cell": {"a": 6.059, "b": 5.507, "c": 9.018, "beta": 115.4}, "sites": [["Cs", "2e", 0.2154, 0.25, 0.3772], ["Ag", "4f", 0.4303, 0.0012, 0.8324], ["Cl", "2e", 0.1717, 0.25, 0.947], ["F", "2e", 0.5939, 0.25, 0.7006], ["F", "2e", 0.7353, 0.25, 0.3903]], "relaxed_in": "r²SCAN+rVV10", "starting_structure": "a calculated one from the Alexandria database"}, "ground_state": {"method": "r²SCAN+rVV10", "program": "our DFT code", "energy_above_hull_meV_per_atom": 112, "magnetic_order": "none"}, "notes_on_the_results": {"notes": ["The highest energy at which Cs 5p holds most of the states is −5.80 eV, and the next band begins 1.40 eV above that.", "The rest of the states lies in shells that aren't named, such as most elements' outer s, or in no orbital, as between the atoms. At the conduction-band bottom it is so large that the named shells are a poor description. Most metals' empty p shells aren't projected on, so their neighbours' counts and shares take in part of that weight.", "The remaining notes are on the crystal's structure and ground state.", "Started from a learned potential's guess instead, DFT relaxes the crystal into another form, with space group P2_1/m and 20.98 Å³ per atom, which is 19 meV per atom lower, and which the energy above the hull doesn't count."]}, "run_times": {"this_property": ["Our DFT code, r²SCAN+rVV10 single point with density of states (12 atoms, 75 k-points, 700-point k-mesh for the density of states): 37 s on 16 vCPUs (Intel Xeon)."]}}